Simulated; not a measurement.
{"formula": "LiRhSnO4", "space_group": "Imma", "property": "spin–orbit splittings at the band edges", "method": {"name": "r²SCAN with spin–orbit coupling", "program": "dft", "known_error": "In our tests on 11 semiconductors with no atom heavier than tellurium, r²SCAN's split-off energies were typically 5% under the measured ones (in Carrier and Wei, arXiv:cond-mat/0403409), while its gaps are usually too narrow, and its spin splittings have had only one test against measurement (Sakano et al., arXiv:1205.3005)."}, "notes": ["The bands, and so the gap, were made self-consistent with spin–orbit coupling, with no atom moved.", "The crystal has an inversion, which with time reversal keeps every level twofold, so no band's spins are split.", "Coordinates of k are in the reciprocal axes of the conventional cell.", "The remaining notes are on the crystal's structure and ground state.", "In our tests on compounds of Rh, Ir, Pd, Pt or Au with oxygen or a halogen, the gap in r²SCAN was typically 30 to 50% narrower than HSE06's, which may itself be too wide."], "values": {"r²SCAN_gap_without_the_coupling_eV": 1.83, "r²SCAN_gap_with_the_coupling_eV": 1.82, "valence_top_at": "zone-boundary point k = (0, 0, 1)", "conduction_bottom_at": "zone-boundary point k = (0, 0, 1)", "valence_split_off_energy_eV": 0.2, "valence_spin_splitting_meV": 0, "valence_spin_splitting_coefficient_α_eV_Å": 0, "conduction_spin_splitting_meV": 0, "conduction_spin_splitting_coefficient_α_eV_Å": 0}, "structure": {"cell": {"a": 6.097, "b": 6.242, "c": 8.603}, "sites": [["Li", "4e", 0, 0.25, 0.6213], ["Rh", "4c", 0.25, 0.25, 0.25], ["Sn", "4a", 0, 0, 0], ["O", "8h", 0, 0.0284, 0.2387], ["O", "8i", 0.2289, 0.25, 0.0099]], "relaxed_in": "r²SCAN", "starting_structure": "a calculated one, made by putting other elements into a structure from the Materials Project or the Crystallography Open Database and relaxing it with the learned potential PET-OMat"}, "ground_state": {"method": "r²SCAN", "program": "dft", "energy_above_hull_meV_per_atom": 0, "magnetic_order": "none"}, "notes_on_the_results": {"notes": ["Without the coupling, the valence edge at the zone-boundary point k = (0, 0, 1) has three levels within 250 meV. With it, the second pair of levels there lies 133 meV lower than the first, and the third 330 meV lower. That fits one threefold level which the crystal field has split, with a split-off energy of 200 meV, though the levels' orbitals weren't examined.", "Without the coupling, the conduction edge isn't a threefold level that lies clear of the other bands, so it gets no split-off energy."]}, "run_times": {"this_property": ["r²SCAN+SOC single point with band energies (14 atoms, 4×4×4 k-mesh, with a search for the band edges over many further k-points): 13 s on 16 vCPUs (Intel Xeon)."]}}